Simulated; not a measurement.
{"formula": "SrAu6Ge4", "space_group": "I-42m", "property": "orbital make-up of the electronic states", "method": {"name": "r²SCAN, with Löwdin's projections of the states", "program": "our DFT code", "known_error": "In our tests on 61 crystals, our DFT code and VASP agreed within 0.05 eV on a centre and 1 point on a share nine times in ten, but another choice of orbitals often changes a share by 10 to 60% of itself, and typically moves a centre by 0.1 eV, or by 0.3 for an early metal's d and 0.7 for a metal's p."}, "notes": ["Our DFT code projects the states on free atoms' orbitals, made orthogonal by Löwdin's method, and our own script averages over energy, so counts and shares are approximate.", "A shell's centre is the mean energy of the middle 80% of its filled states, over all its element's atoms, and its marks are the means around their 10% and 90% points. Its count includes its share of the bonds, so a formally empty shell has one too.", "Energies are from the Fermi level, and states are counted down to −12 eV, or −17 for Ge 4s and Ge 4p. A shell may have gaps between its marks, so its centre is a mean and needn't be a level. Weight in a distant band can pull a mark far out, and the centre too.", "Densities of states are of both spins, and are converged to about 5%, except beside narrow peaks and in dips. Those at the Fermi level are averaged over about 0.1 eV, so beside a steep edge they take in its tail.", "The rest of the states lies in shells that aren't named, such as most elements' outer s, or in no orbital, as between the atoms. Most metals' empty p shells aren't projected on, so their neighbours' counts and shares take in part of that weight.", "The empty d shell of Sr is projected on for the shares, and not for the counts.", "The d shell of Sr is wide enough to take in part of the neighbours' states, so its weight at the Fermi level can be too high.", "These states are calculated without spin–orbit coupling, which would split Au 5d."], "values": {"filled_shells": {"Au 5d": {"electrons_per_atom": 9.6, "centre_eV": -5.02, "lower_mark_eV": -6.4, "upper_mark_eV": -3.4}, "Ge 4s": {"electrons_per_atom": 1.7, "centre_eV": -8.63, "lower_mark_eV": -10.8, "upper_mark_eV": -2.1}, "Ge 4p": {"electrons_per_atom": 3.0, "centre_eV": -3.62, "lower_mark_eV": -6.7, "upper_mark_eV": -0.6}}, "states_at_the_fermi_level_per_eV_per_atom": 0.24, "mean_states_per_eV_per_atom_in_ranges_from_the_fermi_level": {"−1.5 to 0 eV": 0.36, "−0.3 to 0 eV": 0.32, "0 to 0.3 eV": 0.23, "0 to 1.5 eV": 0.39}, "shares_at_the_fermi_level_percent": {"Ge 4p": 51, "Au 5d": 17, "Sr 4d": 9, "Ge 4s": 7, "the rest": 16}, "states_at_the_fermi_level_per_eV_per_atom_of_its_element": {"Sr 4d": 0.25, "Au 5d": 0.073, "Ge 4s": 0.044, "Ge 4p": 0.33}}, "structure": {"cell": {"a": 6.913, "c": 9.667}, "sites": [["Sr", "2a", 0, 0, 0], ["Au", "4c", 0, 0.5, 0], ["Au", "8i", 0.1684, 0.1684, 0.3632], ["Ge", "8i", 0.2049, 0.2049, 0.6384]], "relaxed_in": "r²SCAN", "starting_structure": "a calculated one from the Alexandria database"}, "ground_state": {"method": "r²SCAN", "program": "our DFT code", "energy_above_hull_meV_per_atom": 127, "magnetic_order": "none"}, "notes_on_the_results": {"notes": ["Within 1.5 eV of the Fermi level the density of states, per eV and atom and averaged over about 0.1 eV, is highest (0.49) at +1.05 eV. Within 1.5 eV of the Fermi level it is lowest (0.22) at +0.10 eV."]}, "run_times": {"this_property": ["Our DFT code, r²SCAN single point with density of states, 2 runs (11 atoms, 7×7×7 k-mesh, 14×14×14 k-mesh for the density of states): 59 to 62 s each on 16 vCPUs (AMD EPYC).", "Of these, the runs added for the analysis of the shells (methods run: r²SCAN) used 16 vCPU-minutes.", "Of these, the runs added for the analysis of the Fermi level (methods run: r²SCAN) used 17 vCPU-minutes.", "A calculation may also rest on runs that weren't added for it."]}}